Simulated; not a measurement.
{"fragment": "Sc(CH3C(CH2)CH3)Cl2", "formula": "ScC4H8Cl2", "face": "Al₃Sc(111)", "about": "Part of a network of reactions for the thermal atomic layer deposition of Al3Sc on itself. The slab was cut from the crystal at rev-vdW-DF2's lattice (a = 4.094 Å), and is 7.3 Å thick, with its lowest 50% of atoms held and Al and Sc outermost. In rev-vdW-DF2 it had the lowest surface energy of 9 endings of 5 low-index faces that aren't polar, each in its smallest cell, at chemical potentials midway between those of the film's equilibria with its two neighbouring solids. In rev-vdW-DF2's tests of this slab with Cl, CO and an adatom, a finer k-mesh than the energies' moved an energy of adsorption by up to 0.03 eV (2.3%), a wider cell (where the site was the same) by 0.04 eV (2.8%), and more held layers by 0.11 eV (7.6%), where the percentages are of those energies' mean size.", "method": "Plane-wave PAW DFT. rev-vdW-DF2 made the structures and vibrations, from starts that learned potentials proposed, and r²SCAN+rVV10, optB88-vdW and RPBE are single points on those structures. optB88-vdW is close kin to rev-vdW-DF2, so their agreement shows little, and RPBE has no dispersion, so it binds large fragments too weakly. A star marks what is adsorbed. Each fragment is alone in its cell on a clean face, where a film that grows is crowded and rough. Energies are electronic, with no zero-point energy unless they say so. The slab is Al48Sc16, with its lowest 32 atoms held, in a cell of 1.16 nm² by 27.5 Å, with a dipole correction. Its k-mesh is 2×2 shifted for structures and 3×3 shifted for energies, which are extrapolated from a Gaussian smearing of 0.2 eV. Each energy had a search for lower electronic states. rev-vdW-DF2's also tested for a magnet, and the other methods have spin only where it found one. Free molecules and solids were relaxed in rev-vdW-DF2 too, in cells and meshes of their own, and each method has one cutoff for them and the slab. Atoms count as bonded within 1.22 times the sum of their covalent radii plus 0.1 Å, and hollows of different stacking aren't told apart. Wavenumbers are with the slab held still, so by the reduced mass the stretch of a bond to one of its atoms is too low, by up to about half where that atom is much the lighter.", "search": "The learned potential PET-MAD relaxed 112 starts, which were made by docking it at random sites. It then tried 96 changes to the lowest. Another learned potential relaxed 144 more starts. DFT relaxed 5 of the proposed structures.", "known_errors": ["Against 9 binding energies of H, O and small molecules on Ru, Rh and Ir, derived from measurements, the mean absolute error was 0.33 eV (29% of the mean size) in rev-vdW-DF2, 0.49 (43%) in r²SCAN+rVV10, 0.33 (29%) in optB88-vdW and 0.29 (25%) in RPBE. In rev-vdW-DF2, all of them were too strong. RPBE's error is mostly that of NH₃ and two alkanes, which it binds too weakly or not at all. In rev-vdW-DF2, 7 differences between them of over 0.2 eV (0.61 on average) were 25% off, and 100% had the right sign. So rev-vdW-DF2 missed our pass mark (0.2 eV and 25%, with differences under 50% off and 85% right in sign). Trends between faces are barely tested. No measured case had a halogen, a precursor or a large ligand, or was on Mo or a compound.", "In all 26 whole reactions that were checked against tabulated enthalpies (of metal halides, carbonyls and RuO₄), all four methods put the way from the gaseous precursor to the film too far uphill, by a mean 1.6 to 1.9 eV a molecule (47% to 57% of the mean size). Their spread doesn't show this error, and how it's shared among the steps is unknown.", "A random 75 early fragments were searched again, about three times as hard and from another seed. In rev-vdW-DF2 that found a state over 0.1 eV lower (3% of a mean formation energy) in 6 of them, by at most 0.8 eV. The larger ones among them had had about 50 to 65 starts on PET-MAD, where later ones have 112."], "formation_energy_eV": {"reaction": "Sc(solid) + 4 CH4(g) + 2 HCl(g) → Sc(CH3C(CH2)CH3)Cl2* + 5 H2(g)", "rev-vdW-DF2": -2.65, "r²SCAN+rVV10": -2.63, "optB88-vdW": -2.93, "RPBE": -0.81, "range": "2.12 eV, 94% of their mean size (0.30 eV without RPBE)", "signs": "agree"}, "in_rev-vdW-DF2": {"bonded": "Sc to 3 Al and 2 Sc; Cl to 1 Sc (×2)", "bonds_to_the_slab_Å": {"Sc1–Al(s)": [2.75, 2.95, 2.96], "Sc1–Sc(s)": [3.67, 3.68], "Cl14–Sc(s)": [2.65], "Cl15–Sc(s)": [2.65]}, "own_bonds_Å": {"Sc1–C2": 2.46, "C2–C5": 1.36, "C5–C6": 1.5, "C5–C10": 1.5, "Sc1–Cl14": 2.47, "Sc1–Cl15": 2.46}, "bader_charge_e": -0.05, "bader_charges_e": {"Sc1": 1.52, "C2": -0.23, "C5": -0.02, "C6": 0.01, "C10": -0.02, "Cl14": -0.74, "Cl15": -0.74}, "work_function_eV": {"clean": 4.43, "with_it": 3.73}, "d_band_centre_of_the_bonded_atoms_when_clean_eV": 1.95, "largest_move_of_a_slab_atom_Å": 0.34, "wavenumbers_cm-1": "48 57 59 68 81 86 95 116 141 144 145 170 195 239 265 279 297 391 424 436 719 805 841 929 944 975 1032 1052 1269 1324 1352 1361 1394 1419 1427 1455 1581 2796 2903 2934 2956 2989 2997 3033 3079", "poses_and_their_eV_above_it_on_the_structures_mesh": [["Sc to 3 Al and 2 Sc; Cl to 1 Sc (×2)", 0.0], ["Sc to 3 Al and 2 Sc; Cl to 1 Sc (×2)", 0.02], ["Sc to 3 Al and 1 Sc; Cl to 1 Sc (×2)", 0.12]], "structure_Å": "Sc1 0.00 0.00 2.09; C2 1.29 0.80 4.03; H3 0.77 0.04 4.62; H4 0.84 1.80 3.99; C5 2.57 0.60 3.62; C6 3.28 -0.70 3.81; H7 2.62 -1.48 4.22; H8 4.14 -0.56 4.48; H9 3.69 -1.06 2.84; C10 3.39 1.72 3.06; H11 4.13 2.06 3.81; H12 4.02 1.36 2.21; H13 2.79 2.59 2.76; Cl14 0.04 -2.41 2.63; Cl15 -2.05 1.24 2.63; Sc(s) 0.36 -3.06 0.08; Sc(s) -2.46 1.83 0.08; Al(s) 0.42 1.91 -0.11; Al(s) 1.88 -0.61 -0.11; Al(s) -1.07 -0.63 -0.36"}, "run_times": ["a search for a fragment's poses with the learned potential PET-MAD (79 atoms): 562 s on 16 vCPUs (AMD EPYC).", "relaxations with a learned potential, and not DFT (79 atoms): 13 s on one shared H100.", "rev-vdW-DF2 relaxation of a slab, 6 runs (64 to 79 atoms): 17 to 330 s each on 16 vCPUs (AMD EPYC, Intel Xeon).", "rev-vdW-DF2 single point on a slab, with a search for lower electronic states, 3 runs (64 to 79 atoms): 16 to 173 s each on 16 vCPUs (AMD EPYC).", "r²SCAN+rVV10 single point on a slab, with a search for lower electronic states, 2 runs (64 to 79 atoms): 87 to 141 s each on 16 vCPUs (AMD EPYC, Intel Xeon).", "optB88-vdW single point on a slab, with a search for lower electronic states, 2 runs (64 to 79 atoms): 23 to 33 s each on 16 vCPUs (AMD EPYC).", "RPBE single point on a slab, with a search for lower electronic states, 2 runs (64 to 79 atoms): 19 to 38 s each on 16 vCPUs (AMD EPYC).", "rev-vdW-DF2 force constants of an adsorbate by finite differences in the DFT code, 3 runs (79 atoms): 465 to 1,128 s each on 16 vCPUs (Intel Xeon)."]}